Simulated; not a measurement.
{"formula": "Rh2Al", "space_group": "Pnma", "property": "optical response and colour of a metal", "method": {"name": "r²SCAN", "program": "dft", "known_error": "In our tests on 21 metals, its reflectance near 633 nm missed the measured one by 4 percentage points in the median, but by 19 to 28 in copper, TiN and AuAl₂, and in an earlier test by 38 in VN."}, "notes": ["The spectrum is that of independent particles, without local fields or spin–orbit coupling. The free electrons' damping isn't calculated, but taken as 0.1 eV. The transitions between bands are smeared by 0.1 eV, and their lifetimes, which would smooth peaks and dips, are left out.", "A reflectance is a flat surface's at normal incidence, and the colour is that of its mirror reflection in daylight. They and ε are means over polarisations. The film is free-standing and has that mean ε, and the sunlight is AM1.5G. The sphere is far smaller than the wavelength, and a value for a range is a mean over photon energy.", "The lowest plasmon is taken as the first energy at which ε₁ rises through zero with an ε₂ under 2, or under 5 if that zero is sharp. The strongest peak of energy loss can lie far higher. Over 8 eV ε₁ often grazes zero, so the plasmon can be many eV wide, and another zero could have counted. Its energy hasn't been tested against measurement."], "values": {"unscreened_plasma_energy_of_free_electrons_eV": 3.44, "least_unscreened_plasma_energy_over_polarisations_eV": 2.56, "polarisation_of_plasmon_and_onset": "along a", "lowest_plasmon_eV": 19.85, "interband_onset_eV": null, "reflectance_percent": {"450 nm": 61, "550 nm": 68, "633 nm": 65, "650 nm": 66}, "permittivity_at_633_nm": {"ε1": -7.9, "ε2": 30}, "interband_ε2": {"0.5 eV": 83, "0.75 eV": 65, "1 eV": 49, "1.25 eV": 47, "1.5 eV": 41, "2 eV": 30, "3 eV": 14, "5 eV": 5.5}, "plasmonic_quality_−ε1/ε2_at_633_nm": 0.26, "colour_CIELAB": {"L*": 85, "a*": -3, "b*": 4, "C*": 6}, "sunlight_absorbed_by_an_opaque_piece_percent": 34, "daylight_through_a_10_nm_film_percent": 15, "width_of_hyperbolic_range_eV": 0.0, "absorption_of_a_small_sphere_in_water_um2_per_um3": {"400 to 700 nm": 13, "700 to 1350 nm": 3.3}, "mean_interband_ε2_from_800_to_2500_nm": 55}, "structure": {"cell": {"a": 5.225, "b": 4.081, "c": 7.623}, "sites": [["Rh", "4c", 0.0337, 0.25, 0.2226], ["Rh", "4c", 0.1721, 0.25, 0.5678], ["Al", "4c", 0.1865, 0.25, 0.9016]], "relaxed_in": "r²SCAN", "starting_structure": "a calculated one from the Open Quantum Materials Database"}, "ground_state": {"method": "r²SCAN", "program": "dft", "energy_above_hull_meV_per_atom": 62, "magnetic_order": "none"}, "notes_on_the_results": {"notes": ["The free electrons' plasma energy is 3.44 eV (4.0 along a, 3.5 along b and 2.6 along c). The plasmon is given for light polarised along a, where the crystal conducts best. That polarisation's ε₁ first rises through zero at 5.71 eV, but with an ε₂ of 5.2 that is too damped to count as a plasmon. The lowest zero that is sharp, or has little loss, is the plasmon at 19.85 eV.", "For light polarised along a, the ε₂ of the transitions between bands is already over 1 at 0.3 eV, the lowest energy that is looked at, so no onset is given. A clear window, in which it stays under 1 just above the plasmon, is looked for only where the plasmon lies under 5 eV.", "At 633 nm, depending on the polarisation, it reflects 68% along a, 64% along b and 64% along c, a contrast of 4 points.", "The absorption of a small sphere of it in water has no strong, clear peak between 0.5 and 5 eV, but rises to 83 μm² per μm³ by 5 eV. The sphere's plasmon needs ε₁ near −3.5 and a small ε₂.", "From 0.3 eV, the lowest energy that is looked at, to 1.66 eV, ε₁ is negative for one polarisation and positive for another, and that is the widest of several such stretches. But to count as hyperbolic it has to be larger in size than ε₂ in both, and no such range is 0.05 eV wide. Within that stretch it comes nearest at 1.44 eV, where ε is −11 + 44i along a, 11 + 43i along b and −7.2 + 39i along c."]}, "run_times": {"this_property": ["r²SCAN single point with independent-particle optics (12 atoms, 378 k-points, 189-point k-mesh for the optics, 167 bands, k·p interpolation between the k-points): 2.4 min on 4 vCPUs (AMD EPYC)."]}}